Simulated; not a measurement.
{"property": "charge levels of a point defect", "host": "silicon", "formula": "Si", "space_group": "Fd-3m", "defect": "an interstitial Cu", "symbol": "Cu_i", "method": "The defects' values and the gaps are calculated by DFT, and not measured. The main ones are the hybrid HSE06's, with r²SCAN's beside them where those were obtained. The program is the DFT code, a plane-wave PAW code, at 420 eV, with one mean-value k-point in each supercell. In every functional the cell is held at r²SCAN's lattice, and the host's sites and the distances between them are r²SCAN's. At each charge r²SCAN relaxed many starts in the small cell (sites, bonds made or broken, spins and random moves), and the best of those in the main cell. HSE06 then relaxed the best few at the charges that might be stable, with further starts where a carrier might settle on one atom. In the main cell the lowest states' energies add r²SCAN's change from that k-point to a 2×2×2 mesh. Charged cells have Kumagai and Oba's correction (Phys. Rev. B 89, 195205), by our own code, with the static permittivity. Band edges are the perfect crystal's in the same functional, a hybrid's from a coarse mesh plus r²SCAN's change to a fine one, and they aren't shifted to the measured gap. As a check of the size, r²SCAN's lowest structures were relaxed again in the large cell. There is no spin–orbit coupling, dispersion term or vibrational energy. Each run's spin is collinear and fixed. Open shells with no net spin were tried only on dangling bonds in a covalent crystal, or where some moments had turned over by themselves. Holes on separate anions were mostly tried only with parallel spins, so their net spin is undecided.", "known_error": "Against 60 measured levels of pairs, most of them in Si and none a deep one in an oxide, this method's HSE06 missed by 0.09 eV on average and by at most 0.42, so close levels or spins may be in the wrong order, and 14 of the 60 came out metastable or at or beyond a band's edge. Against 18 measured binding energies HSE06 missed by 0.21 eV on average and by at most 0.74, nearly always binding too strongly. Other functionals' values weren't checked against measurements. Levels in wide-gap oxides and nitrides are probably less sure, since they move with the share of exact exchange. The large cell moved about 95% of r²SCAN's levels and bindings by 0.09 eV or less, though it tends to move a layered host's further. Searching 61 defects again, with three times the random moves, found a lower state in HSE06 for 5 of them, by 0.2 to 0.5 eV, and at 7 of 183 stable charges.", "definitions": "Each charge has the lowest sites, shape and spin that were found for it, so a level may join states on unlike sites. Levels are thermodynamic. Stable charges, structures and unlabelled values are HSE06's. A level at or just beyond an edge is of a localised state, and may lie inside the real gap, above all where HSE06's is too narrow. Another functional's values are for the same charges, from its own valence band, and may lie outside its own gap. They're left out where no such state was obtained in it, or its lowest isn't counted. A state isn't counted if a carrier has over 30% of its weight spread on the far half of the atoms, so shallow, hydrogen-like levels are missing, and such a donor or acceptor shows as charged across the gap. Nor is one in which the host breaks down at an extreme charge, by joining its anions with more holes than the parts bring or by further atoms leaving their sites, though most that have a milder charge's shape do count, as do most pairs with v_O at +2. Such states weren't searched in full. A state's energy is its cell's less the perfect cell's, with its electrons exchanged at the valence band's top and no reservoir for its atoms. Its nearest atoms are in Å from its middle. An atom's moment is the spin in its share of the cell, which can be a neighbour's dangling bond's. A small v is a vacancy.", "notes_with_values_in_HSE06_unless_they_name_another_method": [], "band_gap_eV": {"HSE06": 1.14, "r2SCAN": 0.77}, "stable_charges_in_HSE06": [1, 0], "charge_transition_levels": [{"transition": "(+1/0)", "above_valence_band_eV": {"HSE06": 1.03, "r2SCAN": 0.65, "r2SCAN_in_the_large_cell": 0.64}, "below_conduction_band_in_HSE06_eV": 0.11}], "states": [{"method": "HSE06, with r²SCAN's change to the finer mesh in its energy", "charge": 1, "stable_for_fermi_levels_eV": [0.0, 1.03], "net_spin_μB": 0, "structure": "One Cu lies between the sites, with 10 Si at 2.42 to 2.77 Å.", "energy_eV": {"HSE06": -6623.392}, "of_which_Kumagai_Oba_correction_eV": 0.159, "nearest_atoms": ["Cu 0.00 0.00 0.00", "Si -1.40 -1.38 1.40", "Si 1.42 -1.38 -1.42", "Si -1.39 1.43 -1.41", "Si 1.41 1.43 1.39", "Si 0.01 -2.72 0.00", "Si -2.73 0.03 -0.01", "Si 0.01 0.02 2.73", "Si 0.01 0.03 -2.75", "Si 2.75 0.03 -0.01", "Si 0.01 2.77 -0.01"]}, {"method": "HSE06, with r²SCAN's change to the finer mesh in its energy", "charge": 0, "stable_for_fermi_levels_eV": [1.03, 1.14], "net_spin_μB": 1, "structure": "One Cu lies between the sites, with 10 Si at 2.42 to 2.77 Å. Its largest moments, in μB, are 0.10 on Cu.", "energy_eV": {"HSE06": -6622.361}, "of_which_Kumagai_Oba_correction_eV": 0, "nearest_atoms": ["Cu 0.00 0.00 0.00", "Si 1.41 -1.38 1.40", "Si -1.40 -1.38 -1.42", "Si -1.40 1.42 1.39", "Si 1.40 1.42 -1.41", "Si 0.00 -2.71 -0.01", "Si 0.01 0.03 2.73", "Si -2.73 0.03 -0.02", "Si 2.74 0.02 -0.01", "Si 0.00 0.02 -2.75", "Si 0.00 2.77 -0.01"]}, {"method": "HSE06, with r²SCAN's change to the finer mesh in its energy", "charge": -1, "stable_for_fermi_levels_eV": null, "net_spin_μB": 0, "structure": "One Cu lies between the sites, with 10 Si at 2.42 to 2.77 Å.", "energy_eV": {"HSE06": -6621.108}, "of_which_Kumagai_Oba_correction_eV": 0.012}], "search": {"charges_tried": [-3, -2, -1, 0, 1, 2, 3], "r2SCAN_relaxations_in_the_small_cell": 330, "r2SCAN_relaxations_in_the_main_cell": 12, "HSE06_relaxations": 3}, "host_crystal": {"lattice": "relaxed in r²SCAN", "primitive_cell_Å": ["0.0000 2.7221 -2.7221", "-2.7221 -2.7221 0.0000", "0.0000 2.7221 2.7221"], "atoms_Å": ["Si -2.0415 0.6805 -2.0416", "Si -0.6805 2.0416 2.0416"], "static_permittivity_in_r2SCAN_xx_yy_zz": [11.7, 11.7, 11.7], "supercells": {"small": {"atoms": 64, "nearest_image_Å": 10.9}, "main": {"atoms": 216, "nearest_image_Å": 16.3, "matrix": [[-3, -6, -3], [-3, 0, 3], [-3, 0, -3]], "k_point": [0.23, -0.23, -0.25]}, "large": {"atoms": 512, "nearest_image_Å": 21.8}}}, "run_times": ["search of many r²SCAN relaxations, four at a time, in the small cell, 7 runs (65 atoms): 391 to 920 s each on 16 vCPUs (AMD EPYC).", "r²SCAN relaxation, in the main cell, 13 runs: 70 to 580 s each on 8 vCPUs (AMD EPYC).", "HSE06 band edges, in the primitive cell (2 atoms): 7 s on 32 vCPUs (AMD EPYC).", "r²SCAN band edges, in the primitive cell, 2 runs (2 atoms): 6 to 14 s each on 32 vCPUs (AMD EPYC).", "HSE06 relaxation, in the main cell, 4 runs: 7 to 15 s each on one H100.", "r²SCAN single point, in the main cell on 2×2×2 k-points, 7 runs: 85 to 261 s each on 16 vCPUs (AMD EPYC).", "r²SCAN single point, in the main cell, 3 runs: 68 to 189 s each on 8 vCPUs (AMD EPYC).", "r²SCAN relaxation, in the large cell: 113 s on 32 vCPUs (AMD EPYC).", "r²SCAN relaxation, in the large cell, 3 runs: 8 to 14 s each on one H100."]}